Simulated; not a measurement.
{"series": "Planar faults in L1₂ Pt3Ti", "what_changes": "the fault or slip", "about": "These values are gathered from the members' own records, and the series may have further members that aren't given here. A pair of members is compared in the methods that have both. The methods disagree on it if two put it in opposite orders, each by more than any stated margin, and it's otherwise too close to tell if one is within that margin. Signs are counted likewise. A percentage is null where the mean size is within the margin. Agreement between methods doesn't show that they're right.", "quantities": [{"quantity": "the fault's energy, in mJ/m²", "methods_and_checks": [{"for": ["antiphase boundary on (0 0 1), with a shift of 1/2[1 1 0]", "antiphase boundary on (1 1 1), with a shift of 1/2[1 -1 0]", "superlattice extrinsic stacking fault on (1 1 1), with a shift of 1/3[-1 -1 2] on each of two neighbouring planes", "superlattice intrinsic stacking fault on (1 1 1), with a shift of 1/3[-1 -1 2]"], "about": "r²SCAN relaxed a member in the DFT code, with plane waves and PAW, and any other functional is a single point on that structure, scaled to its own volume but for HSE06 and TASK. This method missed its check against measurements. On 15 faults in eight ordered metals the median error was 41% (57 mJ/m²), 13 were too high, seven of them twofold or more, and only 52 of 75 pairs were in the right order."}, {"for": ["coherent twin boundary on (1 1 1)"], "about": "r²SCAN relaxed a member in the DFT code, with plane waves and PAW, and any other functional is a single point on that structure, scaled to its own volume but for HSE06 and TASK. Boundaries of this sort haven't been checked against measurements."}], "members": [{"member": "antiphase boundary on (0 0 1), with a shift of 1/2[1 1 0]", "r2SCAN": -24.1, "PBEsol": -8.5, "RPBE": -17.9, "LDA": -14.7}, {"member": "antiphase boundary on (1 1 1), with a shift of 1/2[1 -1 0]", "r2SCAN": 249.0, "PBEsol": 270.0, "RPBE": 229.0, "LDA": 272.0}, {"member": "coherent twin boundary on (1 1 1)", "r2SCAN": -42.9, "PBEsol": -45.0, "RPBE": -42.0, "LDA": -47.1}, {"member": "superlattice extrinsic stacking fault on (1 1 1), with a shift of 1/3[-1 -1 2] on each of two neighbouring planes", "r2SCAN": -78.2, "PBEsol": -76.3, "RPBE": -74.4, "LDA": -80.3}, {"member": "superlattice intrinsic stacking fault on (1 1 1), with a shift of 1/3[-1 -1 2]", "r2SCAN": -51.8, "PBEsol": -55.1, "RPBE": -49.9, "LDA": -61.7}], "agreement": {"margin": 2.0, "all methods": {"on_each_member's_sign": {"agree": 5, "disagree": 0}, "on_each_pair's_order": {"agree": 10, "disagree": 0}}, "PBEsol against r2SCAN": {"on_each_member's_sign": {"agree": 5, "disagree": 0}, "on_each_pair's_order": {"agree": 10, "disagree": 0}, "mean_difference": 6.62, "mean_absolute_difference_as_percent_of_the_mean_size": 9.8, "mean_absolute_difference_in_changes_between_members_as_percent_of_their_mean_size": 9.7}, "RPBE against r2SCAN": {"on_each_member's_sign": {"agree": 5, "disagree": 0}, "on_each_pair's_order": {"agree": 10, "disagree": 0}, "mean_difference": -1.44, "mean_absolute_difference_as_percent_of_the_mean_size": 7.4, "mean_absolute_difference_in_changes_between_members_as_percent_of_their_mean_size": 8.1}, "LDA against r2SCAN": {"on_each_member's_sign": {"agree": 5, "disagree": 0}, "on_each_pair's_order": {"agree": 10, "disagree": 0}, "mean_difference": 3.24, "mean_absolute_difference_as_percent_of_the_mean_size": 10.9, "mean_absolute_difference_in_changes_between_members_as_percent_of_their_mean_size": 11.6}}}]}